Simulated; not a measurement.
{"formula": "RbK2OI", "space_group": "P4/mmm", "property": "orbital make-up of the electronic states", "method": {"name": "r²SCAN+rVV10, with Löwdin's projections of the states", "program": "our DFT code", "known_error": "In our tests on 61 crystals, our DFT code and VASP agreed within 0.05 eV on a centre and 1 point on a share nine times in ten, but another choice of orbitals often changes a share by 10 to 60% of itself, and typically moves a centre by 0.1 eV, or by 0.3 for an early metal's d and 0.7 for a metal's p."}, "notes": ["Our DFT code projects the states on free atoms' orbitals, made orthogonal by Löwdin's method, and our own script averages over energy, so counts and shares are approximate.", "A shell's centre is the mean energy of the middle 80% of its filled states, over all its element's atoms, and its marks are the means around their 10% and 90% points. Its count includes its share of the bonds, so a formally empty shell has one too.", "What a shell has below the lowest energy that is counted, as in the 2s bands of N, O and F, is left out, so its count can be short.", "Energies are from the valence-band top, and states are counted down to −12 eV, or −17 for Rb 4p and K 3p. A shell may have gaps between its marks, so its centre is a mean and needn't be a level. Weight in a distant band can pull a mark far out, and the centre too.", "The shares of the highest filled and the lowest empty state are means over any states that are degenerate with them. Those within 0.3 eV can differ, since a flatter band nearby can outweigh that state.", "These states are calculated without spin–orbit coupling, which would split I 5p and Rb 4p.", "The remaining notes are on the crystal's structure and ground state.", "The gap in r²SCAN+rVV10 is typically 20 to 30% too narrow, by our tests."], "caution": "Some of these results are doubtful; see the notes after them.", "structure": {"cell": {"a": 5.269, "c": 5.514}, "sites": [["Rb", "1a", 0, 0, 0], ["K", "2e", 0, 0.5, 0.5], ["O", "1b", 0, 0, 0.5], ["I", "1c", 0.5, 0.5, 0]], "relaxed_in": "r²SCAN+rVV10", "starting_structure": "a calculated one, made by putting other elements into a structure from the Materials Project or the Crystallography Open Database and relaxing it with the learned potential PET-OMat"}, "values": {"filled_shells": {"Rb 4p": {"electrons_per_atom": 6.0, "centre_eV": -11.59, "lower_mark_eV": -11.8, "upper_mark_eV": -11.1}, "K 3p": {"electrons_per_atom": 6.0, "centre_eV": -14.37, "lower_mark_eV": -14.7, "upper_mark_eV": -13.8}, "O 2p": {"electrons_per_atom": 5.4, "centre_eV": -0.62, "lower_mark_eV": -1.0, "upper_mark_eV": -0.2}, "I 5p": {"electrons_per_atom": 5.7, "centre_eV": -4.07, "lower_mark_eV": -4.3, "upper_mark_eV": -3.9}}, "shares_within_0.3_eV_of_the_valence_band_top_percent": {"O 2p": 93, "the rest": 7}, "shares_within_0.3_eV_of_the_conduction_band_bottom_percent": {"O 2p": 2, "I 5p": 1, "the rest": 97}, "shares_of_the_highest_filled_state_percent": {"O 2p": 95, "the rest": 5}, "shares_of_the_lowest_empty_state_percent": {"the rest": 100}}, "ground_state": {"method": "r²SCAN+rVV10", "program": "our DFT code", "energy_above_hull_meV_per_atom": 16, "magnetic_order": "none"}, "notes_on_the_results": {"notes": ["The highest energy at which Rb 4p holds most of the states is −10.96 eV, and the next band begins 6.50 eV above that. The highest energy at which K 3p holds most of the states is −13.46 eV, and the next band begins 1.60 eV above that.", "The rest of the states lies in shells that aren't named, such as most elements' outer s, or in no orbital, as between the atoms. At the conduction-band bottom it is so large that the named shells are a poor description. Most metals' empty p shells aren't projected on, so their neighbours' counts and shares take in part of that weight."]}, "run_times": {"this_property": ["Our DFT code, r²SCAN+rVV10 single point with density of states (5 atoms, 5×5×5 k-mesh, 1,210-point k-mesh for the density of states): 10 s on 16 vCPUs (Intel Xeon)."]}}